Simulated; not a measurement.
{"formula": "ScZr2P", "space_group": "Cmcm", "property": "orbital make-up of the electronic states", "method": {"name": "r²SCAN, with Löwdin's projections of the states", "program": "our DFT code", "known_error": "In our tests on 61 crystals, our DFT code and VASP agreed within 0.05 eV on a centre and 1 point on a share nine times in ten, but another choice of orbitals often changes a share by 10 to 60% of itself, and typically moves a centre by 0.1 eV, or by 0.3 for an early metal's d and 0.7 for a metal's p."}, "notes": ["Our DFT code projects the states on free atoms' orbitals, made orthogonal by Löwdin's method, and our own script averages over energy, so counts and shares are approximate.", "A shell's centre is the mean energy of the middle 80% of its filled states, over all its element's atoms, and its marks are the means around their 10% and 90% points. Its count includes its share of the bonds, so a formally empty shell has one too.", "Energies are from the Fermi level, and states are counted down to −17 eV. A shell may have gaps between its marks, so its centre is a mean and needn't be a level. Weight in a distant band can pull a mark far out, and the centre too.", "Densities of states are of both spins, and are converged to about 5%, except beside narrow peaks and in dips. Those at the Fermi level are averaged over about 0.1 eV, so beside a steep edge they take in its tail.", "The rest of the states lies in shells that aren't named, such as most elements' outer s, or in no orbital, as between the atoms. Most metals' empty p shells aren't projected on, so their neighbours' counts and shares take in part of that weight.", "The d shell of Sc is wide enough to take in part of the neighbours' states, so its weight in the filled states and at the Fermi level can be too high.", "The remaining notes are on the crystal's structure and ground state.", "r²SCAN can give a metal moments that are too large, or that the real one lacks, and can choose the wrong order."], "structure": {"cell": {"a": 3.589, "b": 10.724, "c": 8.409}, "sites": [["Sc", "4c", 0, 0.0688, 0.25], ["Zr", "8f", 0, 0.3608, 0.0465], ["P", "4c", 0, 0.7652, 0.25]], "relaxed_in": "r²SCAN", "starting_structure": "a calculated one from the Alexandria database"}, "values": {"filled_shells": {"Sc 3d": {"electrons_per_atom": 1.8, "centre_eV": -1.36, "lower_mark_eV": -4.4, "upper_mark_eV": -0.2}, "Zr 4d": {"electrons_per_atom": 3.2, "centre_eV": -1.71, "lower_mark_eV": -5.1, "upper_mark_eV": -0.4}, "P 3p": {"electrons_per_atom": 3.8, "centre_eV": -3.94, "lower_mark_eV": -5.1, "upper_mark_eV": -1.9}}, "states_at_the_fermi_level_per_eV_per_atom": 0.53, "mean_states_per_eV_per_atom_in_ranges_from_the_fermi_level": {"−1.5 to 0 eV": 0.95, "−0.3 to 0 eV": 0.7, "0 to 0.3 eV": 0.56, "0 to 1.5 eV": 0.82}, "shares_at_the_fermi_level_percent": {"Zr 4d": 63, "Sc 3d": 24, "P 3p": 3, "the rest": 10}, "states_at_the_fermi_level_per_eV_per_atom_of_its_element": {"Sc 3d": 0.52, "Zr 4d": 0.67, "P 3p": 0.065}}, "ground_state": {"method": "r²SCAN", "program": "our DFT code", "energy_above_hull_meV_per_atom": 35, "magnetic_order": "antiferromagnetic"}, "notes_on_the_results": {"notes": ["Within 1.5 eV of the Fermi level the density of states, per eV and atom and averaged over about 0.1 eV, is highest (1.24) at −1.15 eV. It stays above half of that from −1.93 to −0.08 eV, which reaches beyond those 1.5 eV. Within 1.5 eV of the Fermi level it is lowest (0.53) at +0.05 eV."]}, "run_times": {"this_property": ["Our DFT code, r²SCAN single point with density of states (8 atoms, 500 k-points, 2,888-point k-mesh for the density of states, spin-polarised): 2.4 min on 16 vCPUs (Intel Xeon)."]}}